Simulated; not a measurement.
{"material": "amorphous Si₅₉P₂₁Al₂₀ oxide", "family": "silicate glasses and oxynitrides", "design": {"base": "Si", "second": "Al", "second_percent": 20, "third": "P", "third_percent": 21, "fourth": null, "fourth_percent": 0, "nitrogen": 0}, "nominal_atomic_percent": {"Al": 6.66, "O": 66.72, "P": 6.99, "Si": 19.63}, "method": "The learned potential PET-MAD-S 1.6 cooled 6 melts of about 102 atoms (starting temperature 4000 to 4500 K) at 88 to 99 K/ps, with its pressure corrected to DFT's, to 45% of their starting temperature, and then to 300 K in a few ps. r²SCAN+rVV10 then relaxed each glass's atoms and volume at 0 K. Springs kept the hot anions from pairing. So fast a quench leaves more disorder than a real glass has, and the composition may really crystallise or unmix. VASP then calculated the cells in r²SCAN+rVV10 at one k-point, without spin. A cell counts as relaxed if no force is over 0.15 eV/Å. A learned potential proposes how the ions follow a strain or a field, and directions in which it slides are pinned. That can leave one cell's modulus a fifth too high. The moduli are Voigt's averages, an upper bound. Neighbours are counted within 1.32 times the cation's usual distance to its three nearest anions, and their means are over the cations. The mean bond length averages each kind of bond's median. The formation energy is from the elements' crystals and molecules, whose runs had their own cutoff and k-meshes, with no correction. The electrons' responses are plain r²SCAN's. The spectrum is of independent electrons on a finer mesh, with the empty bands raised by HSE06's shift. Tauc's line is fitted where α is 30,000 to 200,000 per cm, and no gap is given where it ends well below the cells' lowest transitions. The index is at 633 nm, from ε∞ in a finite field, with that spectrum's dispersion.", "check_against_measurements": {"summary": "Against measurements on dense films and bulk glasses of oxides and oxynitrides, this method's mean error, and its root-mean-square error in a change, were: density 1% low and 5% (45 cases); Young's modulus 18% low and 21% (29 cases); index 1% high and 3% (34 cases); dielectric constant κ 3% low and 37% (76 cases); Tauc gap 13% low and 23% (31 cases, and 1 with no value). Over amorphous materials of all sorts, they were 1% high and 2% for 50 bond lengths, and 1% high and 13% for 53 coordination numbers. No formation energy or thermal conductivity was compared.", "properties": {"density": {"bar": "met", "least_change_taken_as_resolved": "12%"}, "Young's modulus": {"bar": "missed, with an error in a change of 21% (23% among films), against a bar of 11% and 64% for predicting no change", "least_change_taken_as_resolved": "26%"}, "refractive index": {"bar": "missed, with an error in a change of 4.1% among films, against a bar of 3.5% and 19% for predicting no change", "least_change_taken_as_resolved": "7%"}, "dielectric constant κ": {"bar": "missed, with an error in a change of 37% (45% among films), against a bar of 15% and 90% for predicting no change", "least_change_taken_as_resolved": "45%"}, "Tauc gap": {"bar": "missed, with an error in a change of 23%, against a bar of 9% and 39% for predicting no change", "least_change_taken_as_resolved": "26%"}, "mean bond length": {"bar": "missed, with an error in a change of 2.7% among films, against a bar of 2% and 22% for predicting no change", "least_change_taken_as_resolved": "4%"}, "mean coordination number": {"bar": "missed, with an error in a change of 13% (15% among films), against a bar of 10% and 69% for predicting no change", "least_change_taken_as_resolved": "17%"}}}, "density_g_per_cm3": {"mean": 2.338, "standard_error": 0.054, "cells": 6}, "youngs_modulus_gpa": {"mean": 68.346, "standard_error": 4.184, "cells": 5}, "refractive_index": {"mean": 1.495, "standard_error": 0.016, "cells": 4}, "static_dielectric_constant": {"mean": 4.443, "standard_error": 0.274, "cells": 4}, "tauc_gap_ev": {"mean": 7.285, "standard_error": 0.083, "cells": 4}, "mean_coordination": {"mean": 4.044, "standard_error": 0.018, "cells": 6}, "mean_bond_length_angstrom": {"mean": 1.628, "standard_error": 0.002, "cells": 6}, "formation_energy_ev_per_atom": {"mean": -2.86, "standard_error": 0.002, "cells": 6}, "reuss_lower_bound_on_youngs_modulus_gpa": 61.087, "neighbours": {"Al": {"O": {"number": 4.171, "median_distance_angstrom": 1.755}}, "O": {"Al": {"number": 0.418, "median_distance_angstrom": 1.755}, "P": {"number": 0.421, "median_distance_angstrom": 1.53}, "Si": {"number": 1.178, "median_distance_angstrom": 1.618}}, "P": {"O": {"number": 4.0, "median_distance_angstrom": 1.53}}, "Si": {"O": {"number": 4.017, "median_distance_angstrom": 1.618}}}, "spectrum": {"note": "Near and below the gap it includes the defect states that so fast a quench leaves.", "photon_energy_ev": [6.3, 6.8, 7.3, 7.8, 8.3, 8.8, 9.3, 9.8, 10.3], "epsilon_2": [0.003, 0.008, 0.028, 0.074, 0.16, 0.292, 0.487, 0.772, 1.106]}, "notes_on_the_results": {"remarks": ["Cell 4 gave no elastic constants. They came out unstable, which this method's noise can cause.", "Cell 2's response to a field is kept, but is doubtful. ", "HSE06's highest filled and lowest empty levels at Γ, which may be a defect's, lie 6.45, 6.43, 5.07, 6.29 eV apart in the cells. It puts the six levels on each side of the gap 1.14 eV further apart, on average, than r²SCAN does.", "Tauc's line is fitted to the cells' mean r²SCAN spectrum of independent electrons, raised by that much, where α is 30,000 to 200,000 cm⁻¹. α first reaches 10,000 cm⁻¹ at 7.50 eV and 100,000 cm⁻¹ at 9.10 eV.", "The cells' own indices are 1.527, 1.465, 1.471, 1.517, and those cells' mean density is 2.368 g/cm³."]}, "run_times": ["melt and quench on the learned potential PET-MAD-S 1.6 (with VASP's single points, to correct its pressure), 6 runs (102 to 103 atoms): 6,797 to 8,279 s each on 4 vCPUs (AMD EPYC).", "r²SCAN+rVV10 relaxation in VASP, 6 runs (102 to 103 atoms): 460 to 2,271 s each on 16 vCPUs (AMD EPYC).", "r²SCAN response to a field in VASP, 4 runs (102 atoms): 757 to 1,692 s each on 16 vCPUs (AMD EPYC, Intel Xeon).", "r²SCAN response to a field in VASP (again, by damped steps, as the Born charges had missed their sum rule), 3 runs (102 atoms): 1,969 to 2,208 s each on 16 vCPUs (AMD EPYC).", "r²SCAN+rVV10 force constants in VASP, 4 runs (102 atoms): 463 to 754 s each on 16 vCPUs (AMD EPYC, Intel Xeon).", "r²SCAN+rVV10 elastic constants in VASP, 5 runs (102 to 103 atoms): 759 to 1,097 s each on 16 vCPUs (AMD EPYC, Intel Xeon).", "HSE06 levels in VASP, 4 runs (102 atoms): 122 to 173 s each on 16 vCPUs (AMD EPYC).", "r²SCAN optical spectrum in VASP, 4 runs (102 atoms): 389 to 871 s each on 16 vCPUs (AMD EPYC, Intel Xeon).", "r²SCAN response to a field in VASP (again, by damped steps, as the Born charges had missed their sum rule), with no result: 2,477 s on 16 vCPUs (AMD EPYC).", "r²SCAN+rVV10 elastic constants in VASP, with no result: 684 s on 16 vCPUs (Intel Xeon)."]}